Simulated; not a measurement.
{"formula": "BiVO4", "space_group": "I4_1/amd", "property": "point defect", "of": {"defect": "Cl on O's site"}, "method": {"name": "HSE06 supercell at one k-point, with the atoms held where r²SCAN left them after a search in PBEsol, and corrected for its size", "program": "VASP 6.6.1, with our DFT code for the band gap and the permittivities, and pydefect 0.10.1 for the correction", "known_error": "Twenty donors' levels were 0.13 eV from measured ones on average, but the eight deeper than 0.1 eV were 0.3 off and the worst 1.2."}, "notes": ["Charges from +1 to −1 were calculated, in a supercell of 48 atoms whose images lie 9.7 Å apart. There, at one mean-value k-point, away from Γ, VASP relaxed eleven defect structures with PBEsol, and then, with r²SCAN, the best at each charge that the defect held. A relaxation stops, often at its first step in the second functional, once it is predicted to gain under 4 meV more in the first or 8 meV in the second, and that gain is counted. One that runs out of steps may have up to 50 meV left. The size correction (after Kumagai and Oba) uses a static permittivity of 49 to 52 by axis.", "Only the nearest neighbours are listed, so longer bonds may be left out.", "In such a compound of Bi and V, HSE06's gap may be too wide as well as too narrow, and the levels' depths err with it.", "The remaining notes are on the crystal's structure and ground state.", "With spin–orbit coupling a gap in r²SCAN is usually too narrow, so it needn't be nearer the real one than the gap without."], "caution": "Some of these results are doubtful; see the notes after them.", "structure": {"origin_choice": 2, "cell": {"a": 7.303, "c": 6.441}, "sites": [["Bi", "4a", 0, 0.75, 0.125], ["V", "4b", 0, 0.25, 0.375], ["O", "16h", 0, 0.0689, 0.2059]], "relaxed_in": "r²SCAN", "starting_structure": "a measured one from the Crystallography Open Database"}, "values": {"host_band_gap_eV": 3.74, "stable_charges": [1, 0], "further_charges_may_be_stable": true, "transition_levels": [{"charges": "+1/0", "above_valence_band_eV": 2.39, "below_conduction_band_eV": 1.35}]}, "ground_state": {"method": "r²SCAN", "program": "our DFT code", "energy_above_hull_meV_per_atom": 0, "magnetic_order": "none"}, "notes_on_the_results": {"notes": ["VASP then ran HSE06 on two of the defect's structures and on the perfect cell, with the atoms held. Those are the states that were stable in r²SCAN or might become so, and the hybrid hasn't tested any other charge. The valence-band top is the perfect cell's highest level, moved by r²SCAN's step from its k-point to the true top, and the gap of 3.7 eV is HSE06's by our DFT code. These values leave out spin–orbit coupling, which narrows the ground state's gap by 0.20 eV.", "As the Fermi level rises through the gap, the defect's charge goes from +1 to 0. (+1/0) lies 2.39 eV above the valence-band top and 1.35 eV below the conduction-band bottom. No negative state was found to be stable in the gap.", "Counting from the valence-band top, the study from r²SCAN's energies, in the same gap, has (+1/0) at 2.66 eV.", "At a charge of +1, it has 1 V at 2.15 Å, where O had 1 V at 1.71 Å, and lies 0.7 Å off the site. At a charge of 0, with one unpaired electron and 85% of the atoms' spin on one V, it has 1 V at 2.22 Å, where O had 1 V at 1.71 Å, and lies 0.6 Å off the site.", "At a charge of 0, HSE06 leaves a force of 0.7 eV/Å, net of any in the perfect cell, on an atom, so that state might gain up to some tenths of an eV by relaxing.", "At a charge of −1 the extra electrons spread widely from each of the search's usual starting structures that settled in PBEsol, whose conduction band lies too low. So three distorted starting structures were relaxed again at a k-point where that band lies 0.14 eV higher. None gave a settled structure with those electrons localised in the gap. A DX centre isn't ruled out.", "Another form of this crystal is 1 meV per atom lower, so this one may be unstable to a distortion that this supercell can't hold.", "The remaining notes are on the crystal's structure and ground state.", "Without spin–orbit coupling, a wide gap in r²SCAN of an oxide of Bi is typically within about 10% of the measured edge of absorption."]}, "run_times": {"this_property": ["Our DFT code, r²SCAN single point (12 atoms, 4×4×4 k-mesh): 8 s on 4 vCPUs (AMD EPYC).", "Our DFT code, HSE06 single point with band energies (12 atoms, 4×4×4 k-mesh, bands at 3 k-points): 38 s on 16 vCPUs (AMD EPYC).", "Our DFT code, r²SCAN single point with band energies (12 atoms, 5×5×5 k-mesh, bands at 4 k-points): 7 s on 4 vCPUs (AMD EPYC).", "Our DFT code, r²SCAN DFPT Γ-point phonons, permittivity and Born charges with their ground state (12 atoms, 5×5×5 k-mesh, further k-points of its own for the field's response): 34 s on 16 vCPUs (AMD EPYC).", "pydefect, finite-size charge corrections, 10 runs: 2 to 3 s each on 4 vCPUs, summing to 21 s.", "Its runs, timed or not, include those on the perfect crystal, and the semilocal search for the defect's structures."]}}